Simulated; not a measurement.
{"formula": "K2Ba3Cu2Sb2S10", "space_group": "C2/m", "property": "electronic permittivity and Born charges", "method": {"name": "HSE06 perturbation theory, with the ions held, on the structure from r²SCAN+rVV10", "program": "dft", "known_error": "In our tests of HSE06 on 19 crystals without moments, the electronic permittivity was typically 2% from the measured one, and at worst 35% too low."}, "notes": ["The indices and the reflectance, at normal incidence, hold well below the gap and above the vibrations, and the polarisability is by Clausius and Mossotti's relation. A single permittivity is a mean over directions, and the single index and the reflectance follow from the mean electronic permittivity. The principal indices are listed lowest first, and the birefringence is their spread.", "Tensors have x along a and y in the plane of a and b, and a Born tensor is that of the atom at its site's listed position, with a row for each direction of the field. An element's sites are numbered in the structure's order.", "The structure's stability wasn't tested in HSE06.", "The values leave out spin–orbit coupling.", "The remaining notes are on the crystal's structure and ground state.", "r²SCAN+rVV10 puts Cu's and Ag's filled d levels too high, so such a compound's gap is typically 0.6 to 1.1 eV too narrow, and can close."], "caution": "Some of these results are doubtful; see the notes after them.", "structure": {"cell": {"a": 15.725, "b": 7.275, "c": 9.195, "beta": 115.26}, "sites": [["K", "4i", 0.2901, 0, 0.0646], ["Ba", "2a", 0, 0, 0], ["Ba", "4i", 0.1668, 0, 0.5083], ["Cu", "4h", 0, 0.2943, 0.5], ["Sb", "4i", 0.4319, 0, 0.7851], ["S", "4i", 0.381, 0, 0.4943], ["S", "8j", 0.066, 0.148, 0.7383], ["S", "8j", 0.172, 0.2542, 0.214]], "relaxed_in": "r²SCAN+rVV10", "starting_structure": "a calculated one from the Open Quantum Materials Database"}, "values": {"electronic_permittivity": 5.3, "refractive_index": 2.3, "principal_refractive_indices": [2.162, 2.3, 2.439], "birefringence": 0.277, "reflectance_below_the_gap": 0.156, "electronic_polarisability_Å3_per_formula_unit": 66.9, "electronic_permittivity_tensor": [[4.88, 0, -0.29], [0, 5.95, 0], [-0.29, 0, 5.08]], "born_charges_e": [{"site": "K", "mean": 1.5, "tensor": [[1.56, 0, -0.17], [0, 1.27, 0], [0.01, 0, 1.66]]}, {"site": "Ba1", "mean": 2.88, "tensor": [[1.98, 0, -0.39], [0, 2.94, 0], [-0.32, 0, 3.71]]}, {"site": "Ba2", "mean": 2.66, "tensor": [[3.11, 0, 0.44], [0, 2.64, 0], [0.23, 0, 2.22]]}, {"site": "Cu", "mean": 0.55, "tensor": [[0.76, 0, 0.02], [0, 0.74, 0], [-0.3, 0, 0.16]]}, {"site": "Sb", "mean": 2.11, "tensor": [[1.59, 0, -0.85], [0, 2.78, 0], [-0.47, 0, 1.95]]}, {"site": "S1", "mean": -1.98, "tensor": [[-1.81, 0, 0.55], [0, -1.69, 0], [0.21, 0, -2.46]]}, {"site": "S2", "mean": -1.14, "tensor": [[-1.25, -0.02, 0.21], [-0.09, -1.08, -0.28], [0.24, -0.35, -1.09]]}, {"site": "S3", "mean": -1.99, "tensor": [[-1.86, 0.35, -0.1], [0.61, -2.52, -0.14], [0, -0.3, -1.6]]}]}, "ground_state": {"method": "r²SCAN+rVV10", "program": "dft", "energy_above_hull_meV_per_atom": 4, "magnetic_order": "none"}, "notes_on_the_results": {"notes": ["Those differ slightly, which adds to the error of any difference between the runs, and can by itself fail a check.", "The field's k-mesh was a little too coarse. So HSE06's response is corrected by two thirds of the change that r²SCAN shows from that mesh to a converged one, since HSE06's electronic permittivity changed by about that share in our tests. Uncorrected, the mean electronic permittivity is 5.15.", "Where the gap without exact exchange is narrow or closed, as it is here, HSE06's electronic permittivity can be far off."]}, "run_times": {"this_property": ["HSE06 single point (19 atoms, 12 k-points): 14 s on 16 vCPUs (AMD EPYC).", "HSE06 DFPT permittivity and Born charges with their ground state (19 atoms, 12 k-points): 18 min on 32 vCPUs (Intel Xeon).", "r²SCAN DFPT permittivity and Born charges with their ground state (19 atoms, 12 k-points): 98 s on 16 vCPUs (Intel Xeon).", "r²SCAN DFPT permittivity and Born charges with their ground state (19 atoms, 36 k-points, further k-points of its own for the field's response): 65 s on 16 vCPUs (Intel Xeon).", "Together these used 10 vCPU-hours."]}}